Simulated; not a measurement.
{"formula": "SrUNbO6", "space_group": "P-31c", "property": "refractive index and optical absorption", "method": {"name": "r²SCAN+U by independent particles, moved to HSE06's gap, without excitons, local fields, phonons or spin–orbit coupling", "program": "dft", "known_error": "We have no test on magnets, and in our tests on 54 other crystals with direct gaps over 1.2 eV, it missed the refractive index measured below the gap by 3% on average."}, "notes": ["In a magnet one shift for all transitions is crude, and those within an ion's own shell, which colour many such crystals, are missing. With uranium, spin–orbit coupling could lower the edge by anything from almost nothing to about 1.2 eV, and no value from this spectrum is corrected for that. If p, d or f levels of uranium form a band edge, spin–orbit coupling mixes them, which can brighten a weak or forbidden transition, though not one that parity forbids, and can shrink the spread between polarisations. r²SCAN+U misplaces the f levels of uranium, so the transitions from or to them are unreliable.", "Spin–orbit coupling, which is left out, splits a partly filled f shell, and may change the gap and this spectrum markedly.", "The onsets share the error of HSE06's gap. We have no test on such magnets, and in our tests on four magnetic dioxides of actinides HSE06 missed the measured gap by 0.3 eV on average.", "The remaining notes are on the crystal's structure and ground state.", "The ground state's moments on uranium are the spins alone, without the orbital moments that spin–orbit coupling brings. The real moments on uranium, and their order, may be quite different, or they may vanish.", "In our tests on UO₂, CeO₂ and CeF₃, the gap in r²SCAN+U was about 1 to 3 eV too narrow (against the measured gaps in Chen and Kaltsoyannis, J. Phys. Chem. C 126, 11426, 2022; Lukens et al., Chemical Science, 2023; and Itoh et al., Journal of Luminescence, 2009).", "With spin–orbit coupling a gap in r²SCAN+U is usually too narrow, so it needn't be nearer the real one than the gap without.", "r²SCAN+U can choose the wrong magnetic order, or give one to a crystal that really has none."], "caution": "Some of these results are doubtful; see the notes after them.", "values": {"refractive_index_at_long_wavelengths": 2.01, "electronic_permittivity": 4.02, "refractive_index_at_589_nm": 2.06, "refractive_index_at_589_nm_by_polarisation": {"across c": 2.13, "along c": 1.9}, "birefringence_at_long_wavelengths": 0.202, "birefringence_at_589_nm": 0.224, "abbe_number": 28, "onset_of_direct_absorption_at_1_per_μm_eV": 4.91, "onset_above_band_gap_eV": 1.54, "onset_of_direct_absorption_at_10_per_μm_eV": 5.27, "direct_absorption_at_589_nm_per_μm": 0, "efficiency_of_an_ideal_solar_cell_0.5_μm_thick_by_direct_absorption_percent": 0.2}, "structure": {"cell": {"a": 5.605, "c": 10.283}, "sites": [["Sr", "2b", 0, 0, 0], ["U", "2c", "1/3", "2/3", 0.25], ["Nb", "2d", "2/3", "1/3", 0.25], ["O", "12i", 0.0201, 0.3823, 0.6449]], "relaxed_in": "r²SCAN+U (U = 1 eV on uranium)", "starting_structure": "a calculated one from the Alexandria database"}, "ground_state": {"method": "r²SCAN+U", "program": "dft", "energy_above_hull_meV_per_atom": 44, "magnetic_order": "ferromagnetic", "kind_of_order_is_decided_in_this_method": false}, "notes_on_the_results": {"notes": ["Every transition is moved up by 1.22 eV, which makes the least direct gap 3.37 eV, as in HSE06. That is also its band gap.", "The transition across r²SCAN+U's least direct gap, at M, is forbidden or nearly so: its Kane energy 2|p|²/m is under 0.01 eV. The first transition at that point whose mean Kane energy is 1 eV or more lies 2.18 eV higher.", "Direct absorption that is under 1 per μm, but can still matter in a thick piece, begins at the least direct gap of 3.37 eV.", "Some polarisation reaches 1 per μm at 4.40 eV, but from 4.50 to 4.90 eV none does, and only at 4.95 eV do they all. By axis, it is first reached at 4.90 eV across c and 4.40 eV along c. In between, the strongest absorption falls back to 0.01 per μm, at 4.80 eV.", "Up to 10 eV, the mean ε₂, smoothed by 0.1 eV, has peaks of 5.2 at 6.0 eV and 5.4 at 6.7 eV.", "A weaker band lies below the main absorption, and the onset at 1 per μm may be either's.", "The remaining notes are on the crystal's structure and ground state.", "The magnetic order is undecided, since the lowest states are too close to rank with confidence."]}, "run_times": {"this_property": ["HSE06 single point with band energies, 2 runs (18 atoms, 32 k-points, bands at 1 k-point, spin-polarised): 79 s to 2.0 min each on 16 vCPUs (Intel Xeon).", "PBEsol+U single point, 2 runs (18 atoms, 12 k-points, spin-polarised): 7 to 12 s each on 4 vCPUs.", "PBEsol+U search for the lowest filling of the orbitals (18 atoms, 12 k-points, spin-polarised, light settings): 17 s on 4 vCPUs (AMD EPYC).", "r²SCAN+U single point with independent-particle optics, 2 runs (18 atoms, 196 k-points, spin-polarised): 15 s (1 k-point for the optics, 71 empty bands) and 5.1 min (103 empty bands, k·p interpolation between the k-points) on 16 vCPUs (AMD EPYC).", "Together these used 2.4 vCPU-hours."]}}